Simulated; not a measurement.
{"formula": "Ba2Ag4In3Sn", "space_group": "P-4m2", "property": "relaxed structure and formation energy", "method": {"name": "r²SCAN", "program": "dft", "known_error": "On alloys and other crystals with few anions or none in our tests, it missed measured formation enthalpies by 0.05 eV per atom and volumes by 1.5% on average. Its competing phases and elements may have used any of our builds. Put on one zero, their energies agreed within 0.13 meV per atom in nine of ten, but about one magnetic run in fifty ended in another state."}, "notes": ["A learned potential took the relaxation's first steps, and DFT finished it. No distortion of lower symmetry was looked for, except any that an order of spins or orbitals brings, so the crystal may be unstable against one.", "The values with spin–orbit coupling rest on a further run, with no atom moved. All the others leave it out.", "The hull is built from a list of measured and predicted phases of these elements, in the same method. Most of those were relaxed by a learned potential and then loosely by DFT, which in a few left the potential's cell as it was.", "In our tests the cohesive energies of 22 transition metals missed by 0.4 eV per atom on average, and a compound carries its elements' errors in proportion.", "The states at the Fermi level are averaged over about 0.1 eV.", "A label such as Ag1 counts that element's sites, in the structure's order.", "The formation energy is relative to bcc Ba, fcc Ag, tetragonal In and grey Sn.", "Our list of phases has no other structure of this formula, so none was compared.", "r²SCAN puts grey tin, the reference for Sn, about 0.1 eV per atom too far below white tin, the metal (against the real difference in Mehl et al., arXiv:2010.07168). So a metal's formation energy can be about 0.1 eV too high for each Sn atom, as our fit to measured intermetallics also finds, with a wide scatter. That changes its energy above the hull only where elemental Sn is a competing phase."], "values": {"formation_energy_eV_per_atom": -0.362, "energy_above_hull_meV_per_atom": 48, "cohesive_energy_eV_per_atom": 2.96, "band_gap_eV": 0.0, "states_at_fermi_level_per_eV_per_atom": 0.54, "unenhanced_sommerfeld_coefficient_mJ_per_K2_per_mol_of_atoms": 1.28, "density_g_per_cm3": 7.19, "volume_Å3_per_atom": 27.01, "magnetic_order": "none", "formation_energy_with_spin_orbit_eV_per_atom": -0.364, "band_gap_with_spin_orbit_eV": 0.0, "states_at_fermi_level_with_spin_orbit_per_eV_per_atom": 0.55, "dimensions_of_bonding": 3, "is_polar": false, "nearest_neighbours_Å": {"Ag–In": 2.79, "Ag–Sn": 2.87, "Ba–Ag": 3.69}, "neighbours": {"Ba": "8 Ag (4 at 3.69 and 4 at 3.73 Å), 6 In (4 at 3.74 and 2 at 3.77 Å) and 2 Sn at 3.77 Å", "Ag1 and Ag2": "4 In at 2.79 Å, 4 Ag at 3.44 Å and 4 Ba at 3.73 Å", "Ag3": "3 In (1 at 2.81 and 2 at 2.87 Å), 2 Sn at 2.87 Å and 4 Ba at 3.69 Å", "In1": "4 Ag at 2.87 Å, 4 Sn at 3.44 Å and 4 Ba at 3.77 Å [distorted cuboctahedron]", "In2": "5 Ag (4 at 2.79 and 1 at 2.81 Å) and 4 Ba at 3.74 Å", "Sn": "4 Ag at 2.87 Å, 4 In at 3.44 Å and 4 Ba at 3.77 Å [distorted cuboctahedron]"}, "lowest_mixture_of_other_formulas": [{"formula": "BaAgIn3", "space_group": "I4mm", "share_of_atoms": 0.5, "formation_energy_eV_per_atom": -0.47, "structure_is_from": "OQMD"}, {"formula": "BaAgSn", "space_group": "Imm2", "share_of_atoms": 0.3, "formation_energy_eV_per_atom": -0.583, "structure_is_from": "OQMD"}, {"formula": "Ag", "share_of_atoms": 0.2}], "energy_above_that_mixture_meV_per_atom": 48}, "structure": {"cell": {"a": 4.862, "c": 11.427}, "sites": [["Ba", "2g", 0, 0.5, 0.2479], ["Ag", "1a", 0, 0, 0], ["Ag", "1b", 0.5, 0.5, 0], ["Ag", "2g", 0, 0.5, 0.6341], ["In", "1c", 0.5, 0.5, 0.5], ["In", "2g", 0, 0.5, 0.8804], ["Sn", "1d", 0, 0, 0.5]], "relaxed_in": "r²SCAN", "before_relaxation": {"source": "a calculated one from the Alexandria database", "space_group": "P-4m2", "cell": {"a": 4.885, "c": 11.616}, "sites": [["Ba", "2g", 0, 0.5, 0.2477], ["Ag", "1a", 0, 0, 0], ["Ag", "1b", 0.5, 0.5, 0], ["Ag", "2g", 0, 0.5, 0.6349], ["In", "1c", 0.5, 0.5, 0.5], ["In", "2g", 0, 0.5, 0.8784], ["Sn", "1d", 0, 0, 0.5]]}}, "notes_on_the_results": {"notes": ["No lower state came from starting with parallel spins."]}, "run_times": {"relaxation_and_ground_state": ["The learned potential PET-MAD, first guess at the structure, which DFT may not use (10 atoms): 10 s on 4 vCPUs (AMD EPYC).", "r²SCAN single point, 5 runs (10 atoms): from 14 s (147 k-points, light settings) to 34 s (32 k-points, spin-polarised) on 4 vCPUs (AMD EPYC), summing to 2.0 min.", "r²SCAN relaxation (10 atoms, 144 k-points, 5 steps): 15 s on 16 vCPUs (AMD EPYC).", "r²SCAN single point with band energies (10 atoms, 192 k-points, bands at 104 k-points): 25 s on 16 vCPUs (AMD EPYC).", "r²SCAN single point with density of states (10 atoms, 72 k-points, 576-point k-mesh for the density of states): 19 s on 4 vCPUs (AMD EPYC).", "r²SCAN+SOC single point with density of states (10 atoms, 72 k-points, 576-point k-mesh for the density of states): 30 s on 16 vCPUs (AMD EPYC).", "Together these used 29 vCPU-minutes."]}}